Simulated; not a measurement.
{"formula": "AgGaGeO4", "space_group": "I-4", "property": "piezoelectric response", "method": {"name": "r²SCAN, from the Berry phases and stresses of strained cells, the Born charges and the vibrations at Γ, at 0 K", "program": "dft", "known_error": "In our tests of r²SCAN on three crystals like wurtzite, d₃₃ was 2 to 20% from the measured one, and a soft crystal's coefficients, or those whose electrons' and atoms' parts largely cancel, can be much further off."}, "notes": ["The coefficients are the independent ones of one domain, in Voigt's notation, with x along a and y in the plane of a and b. e is for a held strain, and d for a free crystal. Both change sign in the inverted crystal.", "The remaining notes are on the crystal's structure and ground state.", "r²SCAN puts Cu's and Ag's filled d levels too high, so such a compound's gap is typically 0.8 to 1.5 eV too narrow, and can close."], "values": {"largest_longitudinal_e_C_per_m2": 0.37, "largest_longitudinal_d_pC_per_N": 7.1, "largest_shear_d_pC_per_N": 17.0, "size_of_hydrostatic_d_pC_per_N": 0.0, "largest_longitudinal_g_mV_m_per_N": 103, "largest_thickness_coupling_k2_percent": 1.9, "largest_shear_thickness_coupling_k2_percent": 6.7, "largest_clamped_film_e31f_C_per_m2": 0.46, "largest_harvesting_figure_GPa": 3.2, "e_C_per_m2": {"e14": -0.19, "e15": -0.17, "e31": -0.25, "e36": -0.39}, "d_pC_per_N": {"d14": -7.4, "d15": -6.7, "d31": -4.7, "d36": -14.2}, "elastic_constants_GPa": {"C11": 111, "C12": 60.5, "C13": 65.9, "C33": 82.9, "C44": 25.0, "C66": 26.4, "C16": 1.4}}, "structure": {"cell": {"a": 5.148, "c": 7.786}, "sites": [["Ag", "2a", 0, 0, 0], ["Ga", "2b", 0, 0, 0.5], ["Ge", "2c", 0, 0.5, 0.25], ["O", "8g", 0.1525, 0.2603, 0.3738]], "relaxed_in": "r²SCAN", "starting_structure": "a calculated one from the Alexandria database"}, "ground_state": {"method": "r²SCAN", "program": "dft", "energy_above_hull_meV_per_atom": 67, "magnetic_order": "none"}, "notes_on_the_results": {"notes": ["The longitudinal e is largest in size along (x, y, z) = (0.73, 0.36, 0.58), at −0.37 C/m². Of that, +0.37 comes from the electrons with the atoms held, and −0.74 from the atoms' shifts.", "A plate's most nearly longitudinal thickness vibration has a coupling k² of up to 1.9%, with the plate's normal along (x, y, z) = (0.73, 0.36, 0.59). Along it, the static permittivity with the cell held is 7.4, and the stiffness against stretching is 111 GPa. A shear thickness vibration's k² is up to 6.7%, with the normal along (x, y, z) = (0.23, 0.68, 0.69). Its motion is along (x, y, z) = (0.95, −0.31, −0.01), with an e of 0.35 C/m² in size and a stiffness at zero field of 26.2 GPa. The static permittivity along that normal is 7.6.", "In a film that its substrate holds in the plane, the transverse coefficient e₃₁,f, which is the charge on its faces for a stretch in the plane, is up to 0.46 C/m² in size, with the film's normal along c. With that normal, e₃₁,f is −0.46 C/m² for a stretch along (x, y, z) = (0.88, 0.48, 0.00), against +0.46 for one across that. Of the −0.46, +0.41 comes from the electrons with the atoms held, and −0.87 from the atoms' shifts, to which the vibration at 764 cm⁻¹ (88% O and 10% Ge, by kinetic energy) gives −0.55. The harvesting figure e₃₁,f²/ε is up to 3.2 GPa, with the normal along (x, y, z) = (0.71, 0.36, 0.60), where the film's relative permittivity is 7.6.", "In size, the largest longitudinal d is 7.1 pC/N, along (x, y, z) = (0.73, 0.36, 0.58). The largest voltage coefficient g of a plate with electrodes on its faces, which is d over the free crystal's permittivity, both along its normal, is 103 mV m/N, along (x, y, z) = (0.76, 0.37, 0.54). The largest shear coefficient of any cut is 17.0 pC/N in size, with the field along c, and the shear in the plane normal to the field. The crystal isn't polar, so an equal pressure on all sides gives no polarisation."]}, "run_times": {"this_property": ["r²SCAN DFPT Γ-point phonons, permittivity and Born charges with their ground state (7 atoms, 144 k-points, further k-points of its own for the field's response): 17 s on 16 vCPUs (AMD EPYC).", "r²SCAN single point with Berry-phase polarisation, 5 runs (7 atoms, 7×7×7 k-mesh): 17 to 43 s each on 4 vCPUs (Intel Xeon), summing to 2.5 min.", "Together these used 15 vCPU-minutes."]}}